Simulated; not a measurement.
{"formula": "Mn2CrV3(PO4)6", "space_group": "P1", "property": "band gap", "method": {"name": "HSE06, without phonons or spin–orbit coupling", "program": "dft", "known_error": "In our tests on 44 magnetic insulators of 3d metals, HSE06 missed the measured gap, mostly an edge of absorption, by 0.7 eV on average, and was usually too wide."}, "notes": ["Whether the gap is direct is judged in the zone of the magnetic cell, which is twice as large as the crystal's primitive cell and folds its bands.", "HSE06 can hold up moments and open a false gap in a compound that is really a metal, as many with one d electron or a mixed valence are.", "The remaining notes are on the crystal's structure and ground state.", "r²SCAN+U can choose the wrong magnetic order, or give one to a crystal that really has none.", "With a U, an order of the d orbitals can distort a crystal far more than it really does."], "caution": "The crystal's structure or ground state is in some doubt; see the notes after the results.", "values": {"band_gap_eV": 1.78, "gap_type": "direct", "least_direct_gap_eV": 1.78, "sizes_of_the_largest_moments_within_atomic_spheres_μB": {"Mn": 4.37, "Cr": 2.41, "V": 1.51}}, "structure": {"cell": {"a": 8.487, "b": 8.498, "c": 8.516, "alpha": 60.11, "beta": 60.24, "gamma": 60.23}, "sites": [["Mn", "1a", 0, 0, 0], ["Mn", "1a", 0.4989, 0.4992, 0.5004], ["Cr", "1a", 0.641, 0.6407, 0.6413], ["V", "1a", 0.1453, 0.1445, 0.1445], ["V", "1a", 0.3571, 0.3596, 0.3595], ["V", "1a", 0.8558, 0.8549, 0.8554], ["P", "1a", 0.0379, 0.4592, 0.753], ["P", "1a", 0.2506, 0.9588, 0.5419], ["P", "1a", 0.4589, 0.7514, 0.0373], ["P", "1a", 0.5422, 0.2494, 0.9585], ["P", "1a", 0.7517, 0.0374, 0.4592], ["P", "1a", 0.9583, 0.5414, 0.251], ["O", "1a", 0.0019, 0.3798, 0.1865], ["O", "1a", 0.0621, 0.2627, 0.9184], ["O", "1a", 0.0847, 0.935, 0.737], ["O", "1a", 0.117, 0.5091, 0.308], ["O", "1a", 0.1863, 0.002, 0.38], ["O", "1a", 0.2318, 0.4509, 0.5906], ["O", "1a", 0.2623, 0.916, 0.0635], ["O", "1a", 0.304, 0.1188, 0.5118], ["O", "1a", 0.3799, 0.185, 0.0003], ["O", "1a", 0.4145, 0.765, 0.552], ["O", "1a", 0.4493, 0.5867, 0.2315], ["O", "1a", 0.4895, 0.699, 0.8774], ["O", "1a", 0.5104, 0.3007, 0.119], ["O", "1a", 0.5519, 0.4138, 0.7648], ["O", "1a", 0.5875, 0.2313, 0.4501], ["O", "1a", 0.6187, 0.8175, 0.9965], ["O", "1a", 0.6991, 0.8774, 0.4889], ["O", "1a", 0.7381, 0.0837, 0.9332], ["O", "1a", 0.7645, 0.5513, 0.4147], ["O", "1a", 0.8179, 0.9943, 0.6195], ["O", "1a", 0.8778, 0.4902, 0.6997], ["O", "1a", 0.9172, 0.0631, 0.2635], ["O", "1a", 0.9366, 0.7368, 0.085], ["O", "1a", 0.9945, 0.619, 0.8204]], "relaxed_in": "r²SCAN+U (U = 1.7 eV on Mn, 1 eV on Cr and 1 eV on V)", "starting_structure": "a calculated one from the Materials Project"}, "ground_state": {"method": "r²SCAN+U", "program": "dft", "energy_above_hull_meV_per_atom": 1, "band_gap_eV": 0.47, "magnetic_order": "antiferromagnetic"}, "notes_on_the_results": {"notes": ["The remaining notes are on the crystal's structure and ground state.", "The crystal's structure is within 0.1 Å of space group R3.", "The crystal's relaxation began in space group R3 with 36 atoms in the primitive cell, and didn't keep that symmetry."]}, "run_times": {"this_property": ["HSE06 single point with band energies (72 atoms, 8 k-points, bands at 5 k-points, spin-polarised): 6.8 min on 32 vCPUs (AMD EPYC)."]}}